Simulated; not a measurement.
{"formula": "Pb2MnSbO8", "space_group": "C2/m", "property": "electric field gradients and quadrupole couplings", "method": {"name": "r²SCAN", "program": "dft", "known_error": "In our tests on 74 crystals, none a known magnet or with a U, 83 quadrupole couplings lay typically 10% from the measured ones, but small ones can be far off, and in four salts with nearly degenerate d orbitals Fe's Mössbauer splittings were mostly 1.6 to 3 times too large."}, "notes": ["The gradients are for atoms at rest. Vzz is the tensor's principal value of largest size. A coupling is the size of eQVzz/h, for the isotope's tabulated quadrupole moment Q (Stone, IAEA, INDC(NDS)-0833, 2021). A site's number counts its element's sites in the structure's order.", "Spin–orbit coupling is left out, which can move the gradients at and beside Pb and Sb. In our tests it moved some heavy elements' by next to nothing, and Bi's in Bi₂Se₃ by over half.", "We haven't compared a gradient at Pb with measurement, so the known error doesn't cover it.", "The gradients are those of the magnetic state, whose order, uneven filling of the orbitals or slight distortion can give a site a gradient or an asymmetry that the structure's symmetry forbids. Where it makes a site's atoms differ, the largest is given. An NQR line leaves out the hyperfine field of that order, which would split it.", "The remaining notes are on the crystal's structure and ground state.", "Without a U, r²SCAN can turn an insulating oxide or halide with moments into a metal.", "r²SCAN can give a metal moments that are too large, or that the real one lacks, and can choose the wrong order."], "caution": "Some of these results are doubtful; see the notes after them.", "values": {"sites": {"Pb": {"Vzz_1e21_V_per_m2": -6.19, "asymmetry": 0.81}, "Mn": {"Vzz_1e21_V_per_m2": 3.29, "asymmetry": 0.64, "isotope": "55Mn", "quadrupole_coupling_size_MHz": 26.2, "highest_NQR_line_MHz": 7.37}, "Sb": {"Vzz_1e21_V_per_m2": -9.99, "asymmetry": 0.92, "Vzz_axis": "towards a neighbouring O", "isotope": "121Sb", "quadrupole_coupling_size_MHz": 131, "highest_NQR_line_MHz": 35.2}, "O1": {"Vzz_1e21_V_per_m2": -12.3, "asymmetry": 0.17, "isotope": "17O", "quadrupole_coupling_size_MHz": 7.63, "highest_NQR_line_MHz": 2.28}, "O2": {"Vzz_1e21_V_per_m2": -12.0, "asymmetry": 0.44, "isotope": "17O", "quadrupole_coupling_size_MHz": 7.4, "highest_NQR_line_MHz": 2.14}, "O3": {"Vzz_1e21_V_per_m2": -12.3, "asymmetry": 0.34, "isotope": "17O", "quadrupole_coupling_size_MHz": 7.6, "highest_NQR_line_MHz": 2.23}, "O4": {"Vzz_1e21_V_per_m2": -11.5, "asymmetry": 0.8, "isotope": "17O", "quadrupole_coupling_size_MHz": 7.12, "highest_NQR_line_MHz": 1.94}}}, "structure": {"cell": {"a": 6.841, "b": 6.711, "c": 6.539, "beta": 92.5}, "sites": [["Pb", "4i", 0.4937, 0, 0.245], ["Mn", "2a", 0, 0, 0], ["Sb", "2c", 0, 0, 0.5], ["O", "4g", 0, 0.287, 0], ["O", "4h", 0, 0.2947, 0.5], ["O", "4i", 0.1727, 0, 0.2523], ["O", "4i", 0.1909, 0, 0.7342]], "relaxed_in": "r²SCAN", "starting_structure": "a calculated one from the Alexandria database"}, "ground_state": {"method": "r²SCAN", "program": "dft", "energy_above_hull_meV_per_atom": 112, "magnetic_order": "antiferromagnetic", "kind_of_order_is_decided_in_this_method": false}, "notes_on_the_results": {"notes": ["By Löwdin's projections, Sb's p orbital along the axis of Vzz holds 0.58 electrons, and the two across it 0.58 each on average. These counts move charge from anions to cations, so they compare only between sites with like neighbours, and to about 0.03 electron. In our tests an imbalance of under 0.2 electron followed the gradient poorly.", "At Pb, Mn, O1, O2, O3 and O4, a coarser mesh of k-points may change the gradient by up to a quarter, or by 0.04 × 10²¹ V/m² where it is small.", "Where the asymmetry is near 1, Vzz's sign and axis say little.", "The remaining notes are on the crystal's structure and ground state.", "The magnetic order is undecided, since the lowest states are too close to rank with confidence.", "The ground state's Fermi level lies about 0.7 eV above a gap of about 0.6 eV, with 2 electrons between them for every 24 atoms."]}, "run_times": {"this_property": ["r²SCAN single point with electric field gradients, 2 runs (24 atoms, spin-polarised): 64 s (300 k-points) and 94 s (640 k-points) on 16 vCPUs (Intel Xeon).", "r²SCAN single point (24 atoms, 320 k-points, spin-polarised): 70 s on 16 vCPUs (Intel Xeon).", "Together these used 61 vCPU-minutes."]}}